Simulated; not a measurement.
{"formula": "Rb3Na3CaBr8", "space_group": "R-3m", "property": "Bader charges", "method": {"name": "r²SCAN+rVV10, with Bader's analysis of the density", "program": "our DFT code", "known_error": "In our tests on over 100 crystals, our DFT code's and VASP's mean charges of an element differed by 0.01 e in the median, and by about 0.3 e at most, in perchlorates, where our DFT code's match a calculation with all the electrons."}, "notes": ["A Bader charge is not an oxidation state: in a salt it's usually smaller, and in an alloy it also counts how the atoms share the space.", "Our own script averages the atoms' charges, and gives any maximum of the density on a bond between two like atoms of a non-metal or metalloid to those atoms.", "The remaining notes are on the crystal's structure and ground state.", "The gap of a halide in r²SCAN+rVV10 is typically 25 to 35% too narrow, by our tests."], "structure": {"cell": {"a": 8.656, "c": 23.414}, "sites": [["Rb", "9d", 0.5, 0, 0.5], ["Na", "9e", 0.5, 0, 0], ["Ca", "3a", 0, 0, 0], ["Br", "6c", 0, 0, 0.2636], ["Br", "18h", 0.1618, 0.8382, 0.0683]], "relaxed_in": "r²SCAN+rVV10", "starting_structure": "a calculated one from the Alexandria database"}, "values": {"mean_charges_e": {"Rb": 0.83, "Na": 0.88, "Ca": 1.56, "Br": -0.84}, "mean_basin_volumes_Å3": {"Rb": 28.6, "Na": 9.9, "Ca": 13.8, "Br": 43.9}}, "ground_state": {"method": "r²SCAN+rVV10", "program": "our DFT code", "energy_above_hull_meV_per_atom": 35, "magnetic_order": "none"}, "notes_on_the_results": {"notes": ["The basins leave out 5% of the cell, where the density is under 0.001 electrons per bohr³."]}, "run_times": {"this_property": ["Our DFT code, r²SCAN+rVV10 single point with Bader charges (15 atoms, 108 k-points): 12 s on 16 vCPUs (Intel Xeon)."]}}